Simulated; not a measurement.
{"formula": "Fe2O3", "space_group": "Pna2_1", "property": "infrared spectrum", "method": {"name": "r²SCAN+U (U = 2.5 eV on Fe), from the harmonic vibrations at Γ and the Born charges, with those charges from Berry phases, and with the electronic permittivity in HSE06", "program": "dft", "known_error": "In our tests of r²SCAN on 200 measured infrared and Raman lines of 41 crystals, half of the frequencies were within 1.6% and nine in ten within 7%, soft ones worst, but no intensity was compared with a measurement; none of those tests was on a magnet."}, "notes": ["In our tests HSE06's electronic permittivity was 5% below the measured one in MnO, and 7 to 25% below PBEsol+U's in four oxides.", "By symmetry, the optical modes are 30A2, seen in Raman spectra alone; and 29A1 + 29B1 + 29B2, seen in both Raman and infrared spectra.", "Only a few kinds of bond are examined in naming a mode's motion, so it may also stretch others.", "The lines are at their harmonic, transverse frequencies. Stability away from Γ wasn't calculated. Intensities are areas, averaged over directions and for a mole of the formula as it's written. A relative one has the largest as 100, and is null where symmetry forbids the line. Brackets give the direction of the field that is absorbed. Only the main shares of the kinetic energy are given.", "The remaining notes are on the crystal's structure and ground state.", "A real form can lie above another if it is made at high pressure or temperature. DFT can also misrank two forms, as r²SCAN puts rutile above anatase, and hcp Co above bcc.", "In our tests on oxides, the gap in r²SCAN with a U missed measured ones by 0.5 eV on average, and was about as often too wide as too narrow.", "r²SCAN+U can choose the wrong magnetic order, or give one to a crystal that really has none."], "caution": "Some of these results are doubtful; see the notes after them.", "structure": {"cell": {"a": 5.096, "b": 8.803, "c": 9.523}, "sites": [["Fe", "4a", 0.185, 0.1493, 0], ["Fe", "4a", 0.1841, 0.4665, 0.2045], ["Fe", "4a", 0.1939, 0.8404, 0.1932], ["Fe", "4a", 0.1985, 0.1523, 0.4177], ["O", "4a", 0.0143, 0.0131, 0.5705], ["O", "4a", 0.0232, 0.6734, 0.0741], ["O", "4a", 0.0311, 0.3313, 0.0655], ["O", "4a", 0.1491, 0.8319, 0.8303], ["O", "4a", 0.1499, 0.5024, 0.8011], ["O", "4a", 0.152, 0.1616, 0.8045]], "relaxed_in": "r²SCAN+U (U = 2.5 eV on Fe)", "starting_structure": "a measured one from the Crystallography Open Database"}, "values": {"infrared_active_lines": 87, "strongest_line_cm-1": 407, "its_intensity_km_per_mol": 571, "total_intensity_km_per_mol": 4949, "highest_polar_longitudinal_frequency_cm-1": 745, "lines": [{"frequency_cm-1": 82, "symmetry": "A1 (∥ c)", "relative_intensity": 1, "raman_active": true, "kinetic_energy": "Fe 70%, O 30%"}, {"frequency_cm-1": 94, "symmetry": "A2", "relative_intensity": null, "raman_active": true, "kinetic_energy": "Fe 69%, O 31%"}, {"frequency_cm-1": 104, "symmetry": "B2 (∥ b)", "relative_intensity": 3, "raman_active": true, "kinetic_energy": "Fe 82%, O 18%"}, {"frequency_cm-1": 108, "symmetry": "B1 (∥ a)", "relative_intensity": 9, "raman_active": true, "kinetic_energy": "Fe 63%, O 37%"}, {"frequency_cm-1": 114, "symmetry": "A2", "relative_intensity": null, "raman_active": true, "kinetic_energy": "Fe 62%, O 38%"}, {"frequency_cm-1": 123, "symmetry": "A1 (∥ c)", "relative_intensity": 1, "raman_active": true, "kinetic_energy": "Fe 79%, O 21%"}, {"frequency_cm-1": 126, "symmetry": "A1 (∥ c)", "relative_intensity": 3, "raman_active": true, "kinetic_energy": "Fe 76%, O 24%"}, {"frequency_cm-1": 128, "symmetry": "B1 (∥ a)", "relative_intensity": 0, "raman_active": true, "kinetic_energy": "Fe 75%, O 25%"}, {"frequency_cm-1": 134, "symmetry": "A2", "relative_intensity": null, "raman_active": true, "kinetic_energy": "Fe 85%, O 15%"}, {"frequency_cm-1": 145, "symmetry": "B1 (∥ a)", "relative_intensity": 0, "raman_active": true, "kinetic_energy": "Fe 86%"}, {"frequency_cm-1": 146, "symmetry": "B2 (∥ b)", "relative_intensity": 4, "raman_active": true, "kinetic_energy": "Fe 71%, O 29%"}, {"frequency_cm-1": 149, "symmetry": "A1 (∥ c)", "relative_intensity": 0, "raman_active": true, "kinetic_energy": "Fe 86%"}, {"frequency_cm-1": 157, "symmetry": "A2", "relative_intensity": null, "raman_active": true, "kinetic_energy": "Fe 68%, O 32%"}, {"frequency_cm-1": 157, "symmetry": "A1 (∥ c)", "relative_intensity": 0, "raman_active": true, "kinetic_energy": "Fe 88%"}, {"frequency_cm-1": 158, "symmetry": "B2 (∥ b)", "relative_intensity": 0, "raman_active": true, "kinetic_energy": "Fe 84%, O 16%"}, {"frequency_cm-1": 170, "symmetry": "A2", "relative_intensity": null, "raman_active": true, "kinetic_energy": "Fe 84%, O 16%"}, {"frequency_cm-1": 172, "symmetry": "B2 (∥ b)", "relative_intensity": 0, "raman_active": true, "kinetic_energy": "Fe 91%"}, {"frequency_cm-1": 173, "symmetry": "A1 (∥ c)", "relative_intensity": 3, "raman_active": true, "kinetic_energy": "Fe 83%, O 17%"}, {"frequency_cm-1": 175, "symmetry": "B1 (∥ a)", "relative_intensity": 0, "raman_active": true, "kinetic_energy": "Fe 89%"}, {"frequency_cm-1": 181, "symmetry": "B2 (∥ b)", "relative_intensity": 7, "raman_active": true, "kinetic_energy": "Fe 73%, O 27%"}, {"frequency_cm-1": 182, "symmetry": "A2", "relative_intensity": null, "raman_active": true, "kinetic_energy": "Fe 74%, O 26%"}, {"frequency_cm-1": 198, "symmetry": "A2", "relative_intensity": null, "raman_active": true, "kinetic_energy": "Fe 86%"}, {"frequency_cm-1": 200, "symmetry": "B1 (∥ a)", "relative_intensity": 1, "raman_active": true, "kinetic_energy": "Fe 77%, O 23%"}, {"frequency_cm-1": 201, "symmetry": "A1 (∥ c)", "relative_intensity": 28, "raman_active": true, "kinetic_energy": "O 56%, Fe 44%"}, {"frequency_cm-1": 212, "symmetry": "B2 (∥ b)", "relative_intensity": 0, "raman_active": true, "kinetic_energy": "Fe 65%, O 35%"}, {"frequency_cm-1": 217, "symmetry": "A2", "relative_intensity": null, "raman_active": true, "kinetic_energy": "Fe 55%, O 45%"}, {"frequency_cm-1": 220, "symmetry": "B1 (∥ a)", "relative_intensity": 8, "raman_active": true, "kinetic_energy": "Fe 57%, O 43%"}, {"frequency_cm-1": 230, "symmetry": "B1 (∥ a)", "relative_intensity": 2, "raman_active": true, "kinetic_energy": "Fe 56%, O 44%"}, {"frequency_cm-1": 232, "symmetry": "A1 (∥ c)", "relative_intensity": 0, "raman_active": true, "kinetic_energy": "O 56%, Fe 44%"}, {"frequency_cm-1": 234, "symmetry": "B2 (∥ b)", "relative_intensity": 5, "raman_active": true, "kinetic_energy": "Fe 71%, O 29%"}, {"frequency_cm-1": 235, "symmetry": "A1 (∥ c)", "relative_intensity": 0, "raman_active": true, "kinetic_energy": "O 84%, Fe 16%"}, {"frequency_cm-1": 237, "symmetry": "B1 (∥ a)", "relative_intensity": 2, "raman_active": true, "kinetic_energy": "Fe 56%, O 44%"}, {"frequency_cm-1": 237, "symmetry": "A2", "relative_intensity": null, "raman_active": true, "kinetic_energy": "Fe 63%, O 37%"}, {"frequency_cm-1": 243, "symmetry": "B2 (∥ b)", "relative_intensity": 22, "raman_active": true, "kinetic_energy": "O 88%"}, {"frequency_cm-1": 249, "symmetry": "A2", "relative_intensity": null, "raman_active": true, "kinetic_energy": "O 65%, Fe 35%"}, {"frequency_cm-1": 251, "symmetry": "B1 (∥ a)", "relative_intensity": 5, "raman_active": true, "kinetic_energy": "Fe 54%, O 46%"}, {"frequency_cm-1": 256, "symmetry": "B2 (∥ b)", "relative_intensity": 23, "raman_active": true, "kinetic_energy": "Fe 55%, O 45%"}, {"frequency_cm-1": 261, "symmetry": "B1 (∥ a)", "relative_intensity": 31, "raman_active": true, "kinetic_energy": "Fe 68%, O 32%"}, {"frequency_cm-1": 267, "symmetry": "A2", "relative_intensity": null, "raman_active": true, "kinetic_energy": "Fe 55%, O 45%"}, {"frequency_cm-1": 268, "symmetry": "A1 (∥ c)", "relative_intensity": 2, "raman_active": true, "kinetic_energy": "Fe 67%, O 33%"}, {"frequency_cm-1": 273, "symmetry": "B2 (∥ b)", "relative_intensity": 1, "raman_active": true, "kinetic_energy": "O 71%, Fe 29%"}, {"frequency_cm-1": 276, "symmetry": "B1 (∥ a)", "relative_intensity": 25, "raman_active": true, "kinetic_energy": "Fe 63%, O 37%"}, {"frequency_cm-1": 278, "symmetry": "B1 (∥ a)", "relative_intensity": 2, "raman_active": true, "kinetic_energy": "Fe 69%, O 31%"}, {"frequency_cm-1": 284, "symmetry": "A1 (∥ c)", "relative_intensity": 0, "raman_active": true, "kinetic_energy": "O 52%, Fe 48%"}, {"frequency_cm-1": 285, "symmetry": "A2", "relative_intensity": null, "raman_active": true, "kinetic_energy": "Fe 72%, O 28%"}, {"frequency_cm-1": 291, "symmetry": "B2 (∥ b)", "relative_intensity": 3, "raman_active": true, "kinetic_energy": "Fe 75%, O 25%"}, {"frequency_cm-1": 296, "symmetry": "B1 (∥ a)", "relative_intensity": 0, "raman_active": true, "kinetic_energy": "Fe 76%, O 24%"}, {"frequency_cm-1": 297, "symmetry": "A2", "relative_intensity": null, "raman_active": true, "kinetic_energy": "O 55%, Fe 45%"}, {"frequency_cm-1": 300, "symmetry": "B2 (∥ b)", "relative_intensity": 0, "raman_active": true, "kinetic_energy": "Fe 64%, O 36%"}, {"frequency_cm-1": 304, "symmetry": "A1 (∥ c)", "relative_intensity": 0, "raman_active": true, "kinetic_energy": "Fe 80%, O 20%"}, {"frequency_cm-1": 310, "symmetry": "A2", "relative_intensity": null, "raman_active": true, "kinetic_energy": "Fe 81%, O 19%"}, {"frequency_cm-1": 316, "symmetry": "B1 (∥ a)", "relative_intensity": 16, "raman_active": true, "kinetic_energy": "O 67%, Fe 33%"}, {"frequency_cm-1": 319, "symmetry": "B2 (∥ b)", "relative_intensity": 8, "raman_active": true, "kinetic_energy": "Fe 69%, O 31%"}, {"frequency_cm-1": 322, "symmetry": "A2", "relative_intensity": null, "raman_active": true, "kinetic_energy": "O 52%, Fe 48%"}, {"frequency_cm-1": 323, "symmetry": "A1 (∥ c)", "relative_intensity": 1, "raman_active": true, "kinetic_energy": "Fe 80%, O 20%"}, {"frequency_cm-1": 323, "symmetry": "A1 (∥ c)", "relative_intensity": 2, "raman_active": true, "kinetic_energy": "O 77%, Fe 23%"}, {"frequency_cm-1": 331, "symmetry": "B2 (∥ b)", "relative_intensity": 33, "raman_active": true, "kinetic_energy": "Fe 70%, O 30%"}, {"frequency_cm-1": 332, "symmetry": "B1 (∥ a)", "relative_intensity": 13, "raman_active": true, "kinetic_energy": "O 83%, Fe 17%"}, {"frequency_cm-1": 342, "symmetry": "B2 (∥ b)", "relative_intensity": 7, "raman_active": true, "kinetic_energy": "Fe 62%, O 38%"}, {"frequency_cm-1": 344, "symmetry": "A1 (∥ c)", "relative_intensity": 15, "raman_active": true, "kinetic_energy": "O 57%, Fe 43%"}, {"frequency_cm-1": 351, "symmetry": "B1 (∥ a)", "relative_intensity": 0, "raman_active": true, "kinetic_energy": "O 69%, Fe 31%"}, {"frequency_cm-1": 355, "symmetry": "A2", "relative_intensity": null, "raman_active": true, "kinetic_energy": "O 57%, Fe 43%"}, {"frequency_cm-1": 364, "symmetry": "A1 (∥ c)", "relative_intensity": 2, "raman_active": true, "kinetic_energy": "Fe 55%, O 45%"}, {"frequency_cm-1": 368, "symmetry": "B1 (∥ a)", "relative_intensity": 5, "raman_active": true, "kinetic_energy": "O 85%"}, {"frequency_cm-1": 369, "symmetry": "B2 (∥ b)", "relative_intensity": 5, "raman_active": true, "kinetic_energy": "O 82%, Fe 18%", "motion": "stretches Fe–O"}, {"frequency_cm-1": 376, "symmetry": "B2 (∥ b)", "relative_intensity": 33, "raman_active": true, "kinetic_energy": "O 71%, Fe 29%", "motion": "stretches Fe–O"}, {"frequency_cm-1": 376, "symmetry": "A1 (∥ c)", "relative_intensity": 2, "raman_active": true, "kinetic_energy": "O 84%, Fe 16%"}, {"frequency_cm-1": 377, "symmetry": "A2", "relative_intensity": null, "raman_active": true, "kinetic_energy": "O 90%", "motion": "stretches Fe–O"}, {"frequency_cm-1": 380, "symmetry": "A1 (∥ c)", "relative_intensity": 12, "raman_active": true, "kinetic_energy": "O 82%, Fe 18%", "motion": "stretches Fe–O"}, {"frequency_cm-1": 382, "symmetry": "B1 (∥ a)", "relative_intensity": 6, "raman_active": true, "kinetic_energy": "O 80%, Fe 20%", "motion": "stretches Fe–O"}, {"frequency_cm-1": 400, "symmetry": "B2 (∥ b)", "relative_intensity": 0, "raman_active": true, "kinetic_energy": "O 83%, Fe 17%"}, {"frequency_cm-1": 401, "symmetry": "A2", "relative_intensity": null, "raman_active": true, "kinetic_energy": "Fe 53%, O 47%"}, {"frequency_cm-1": 407, "symmetry": "B1 (∥ a)", "relative_intensity": 100, "raman_active": true, "kinetic_energy": "O 87%", "motion": "stretches Fe–O"}, {"frequency_cm-1": 411, "symmetry": "A2", "relative_intensity": null, "raman_active": true, "kinetic_energy": "O 88%", "motion": "stretches Fe–O"}, {"frequency_cm-1": 419, "symmetry": "A2", "relative_intensity": null, "raman_active": true, "kinetic_energy": "O 85%", "motion": "stretches Fe–O"}, {"frequency_cm-1": 420, "symmetry": "B2 (∥ b)", "relative_intensity": 60, "raman_active": true, "kinetic_energy": "O 86%", "motion": "stretches Fe–O"}, {"frequency_cm-1": 421, "symmetry": "A1 (∥ c)", "relative_intensity": 7, "raman_active": true, "kinetic_energy": "O 92%", "motion": "stretches Fe–O"}, {"frequency_cm-1": 422, "symmetry": "B1 (∥ a)", "relative_intensity": 10, "raman_active": true, "kinetic_energy": "O 89%", "motion": "stretches Fe–O"}, {"frequency_cm-1": 423, "symmetry": "A1 (∥ c)", "relative_intensity": 22, "raman_active": true, "kinetic_energy": "O 83%, Fe 17%", "motion": "stretches Fe–O"}, {"frequency_cm-1": 443, "symmetry": "A1 (∥ c)", "relative_intensity": 4, "raman_active": true, "kinetic_energy": "O 90%", "motion": "stretches Fe–O"}, {"frequency_cm-1": 445, "symmetry": "B2 (∥ b)", "relative_intensity": 3, "raman_active": true, "kinetic_energy": "O 91%", "motion": "stretches Fe–O"}, {"frequency_cm-1": 459, "symmetry": "A2", "relative_intensity": null, "raman_active": true, "kinetic_energy": "O 92%", "motion": "stretches Fe–O"}, {"frequency_cm-1": 463, "symmetry": "A1 (∥ c)", "relative_intensity": 88, "raman_active": true, "kinetic_energy": "O 88%", "motion": "stretches Fe–O"}, {"frequency_cm-1": 477, "symmetry": "B2 (∥ b)", "relative_intensity": 14, "raman_active": true, "kinetic_energy": "O 94%", "motion": "stretches Fe–O"}, {"frequency_cm-1": 482, "symmetry": "A2", "relative_intensity": null, "raman_active": true, "kinetic_energy": "O 91%", "motion": "stretches Fe–O"}, {"frequency_cm-1": 484, "symmetry": "B1 (∥ a)", "relative_intensity": 6, "raman_active": true, "kinetic_energy": "O 94%", "motion": "stretches Fe–O"}, {"frequency_cm-1": 499, "symmetry": "B1 (∥ a)", "relative_intensity": 4, "raman_active": true, "kinetic_energy": "O 86%", "motion": "stretches Fe–O"}, {"frequency_cm-1": 504, "symmetry": "A1 (∥ c)", "relative_intensity": 22, "raman_active": true, "kinetic_energy": "O 92%", "motion": "stretches Fe–O"}, {"frequency_cm-1": 505, "symmetry": "B2 (∥ b)", "relative_intensity": 0, "raman_active": true, "kinetic_energy": "O 92%", "motion": "stretches Fe–O"}, {"frequency_cm-1": 507, "symmetry": "A2", "relative_intensity": null, "raman_active": true, "kinetic_energy": "O 94%", "motion": "stretches Fe–O"}, {"frequency_cm-1": 521, "symmetry": "B1 (∥ a)", "relative_intensity": 9, "raman_active": true, "kinetic_energy": "O 92%", "motion": "stretches Fe–O"}, {"frequency_cm-1": 538, "symmetry": "A2", "relative_intensity": null, "raman_active": true, "kinetic_energy": "O 94%", "motion": "stretches Fe–O"}, {"frequency_cm-1": 555, "symmetry": "B1 (∥ a)", "relative_intensity": 33, "raman_active": true, "kinetic_energy": "O 85%, Fe 15%", "motion": "stretches Fe–O"}, {"frequency_cm-1": 555, "symmetry": "A1 (∥ c)", "relative_intensity": 2, "raman_active": true, "kinetic_energy": "O 85%, Fe 15%", "motion": "stretches Fe–O"}, {"frequency_cm-1": 564, "symmetry": "B2 (∥ b)", "relative_intensity": 2, "raman_active": true, "kinetic_energy": "O 88%", "motion": "stretches Fe–O"}, {"frequency_cm-1": 571, "symmetry": "B2 (∥ b)", "relative_intensity": 7, "raman_active": true, "kinetic_energy": "O 93%", "motion": "stretches Fe–O"}, {"frequency_cm-1": 576, "symmetry": "A2", "relative_intensity": null, "raman_active": true, "kinetic_energy": "O 85%, Fe 15%", "motion": "stretches Fe–O"}, {"frequency_cm-1": 577, "symmetry": "A1 (∥ c)", "relative_intensity": 11, "raman_active": true, "kinetic_energy": "O 84%, Fe 16%", "motion": "stretches Fe–O"}, {"frequency_cm-1": 587, "symmetry": "A2", "relative_intensity": null, "raman_active": true, "kinetic_energy": "O 89%", "motion": "stretches Fe–O"}, {"frequency_cm-1": 589, "symmetry": "A1 (∥ c)", "relative_intensity": 7, "raman_active": true, "kinetic_energy": "O 90%", "motion": "stretches Fe–O"}, {"frequency_cm-1": 599, "symmetry": "B2 (∥ b)", "relative_intensity": 7, "raman_active": true, "kinetic_energy": "O 90%", "motion": "stretches Fe–O"}, {"frequency_cm-1": 604, "symmetry": "B1 (∥ a)", "relative_intensity": 15, "raman_active": true, "kinetic_energy": "O 91%", "motion": "stretches Fe–O"}, {"frequency_cm-1": 621, "symmetry": "B1 (∥ a)", "relative_intensity": 5, "raman_active": true, "kinetic_energy": "O 85%", "motion": "stretches Fe–O"}, {"frequency_cm-1": 624, "symmetry": "A2", "relative_intensity": null, "raman_active": true, "kinetic_energy": "O 87%", "motion": "stretches Fe–O"}, {"frequency_cm-1": 631, "symmetry": "B2 (∥ b)", "relative_intensity": 0, "raman_active": true, "kinetic_energy": "O 91%", "motion": "stretches Fe–O"}, {"frequency_cm-1": 632, "symmetry": "B2 (∥ b)", "relative_intensity": 0, "raman_active": true, "kinetic_energy": "O 94%", "motion": "stretches Fe–O"}, {"frequency_cm-1": 633, "symmetry": "A1 (∥ c)", "relative_intensity": 8, "raman_active": true, "kinetic_energy": "O 93%", "motion": "stretches Fe–O"}, {"frequency_cm-1": 648, "symmetry": "A2", "relative_intensity": null, "raman_active": true, "kinetic_energy": "O 96%", "motion": "stretches Fe–O"}, {"frequency_cm-1": 660, "symmetry": "B1 (∥ a)", "relative_intensity": 0, "raman_active": true, "kinetic_energy": "O 88%", "motion": "stretches Fe–O"}, {"frequency_cm-1": 667, "symmetry": "B2 (∥ b)", "relative_intensity": 0, "raman_active": true, "kinetic_energy": "O 97%", "motion": "stretches Fe–O"}, {"frequency_cm-1": 670, "symmetry": "A2", "relative_intensity": null, "raman_active": true, "kinetic_energy": "O 90%", "motion": "stretches Fe–O"}, {"frequency_cm-1": 676, "symmetry": "B2 (∥ b)", "relative_intensity": 33, "raman_active": true, "kinetic_energy": "O 90%", "motion": "stretches Fe–O"}, {"frequency_cm-1": 676, "symmetry": "B1 (∥ a)", "relative_intensity": 1, "raman_active": true, "kinetic_energy": "O 93%", "motion": "stretches Fe–O"}, {"frequency_cm-1": 678, "symmetry": "A1 (∥ c)", "relative_intensity": 20, "raman_active": true, "kinetic_energy": "O 94%", "motion": "stretches Fe–O"}, {"frequency_cm-1": 684, "symmetry": "A2", "relative_intensity": null, "raman_active": true, "kinetic_energy": "O 96%", "motion": "stretches Fe–O"}, {"frequency_cm-1": 699, "symmetry": "A1 (∥ c)", "relative_intensity": 7, "raman_active": true, "kinetic_energy": "O 95%", "motion": "stretches Fe–O"}, {"frequency_cm-1": 736, "symmetry": "B1 (∥ a)", "relative_intensity": 0, "raman_active": true, "kinetic_energy": "O 86%", "motion": "stretches Fe–O"}]}, "ground_state": {"method": "r²SCAN+U", "program": "dft", "energy_above_hull_meV_per_atom": 34, "magnetic_order": "ferrimagnetic"}, "notes_on_the_results": {"notes": ["The second strongest line, at 463 cm⁻¹, is 88% as strong as the strongest, so a small error could make them change places.", "The Born charges, as means over directions and each element's atoms, are 3.66 for Fe and −2.44 for O. A line's dipole needn't follow from the mean Born charges, since their principal values run from −3.33 to −0.99 for O.", "The remaining notes are on the crystal's structure and ground state.", "The crystal lies 34 meV per atom above another structure of this formula, a measured one (COD 2101167) in space group R-3c.", "A non-collinear magnetic order, of which none was calculated, is likely to be lower."]}, "run_times": {"this_property": ["r²SCAN+U finite-difference Γ-point phonons with their ground state (40 atoms, 54 k-points, spin-polarised): 90 min on 16 vCPUs (AMD EPYC).", "r²SCAN+U single point with Berry-phase polarisation, 61 runs (40 atoms, 72 k-points, spin-polarised): 6.8 to 9.5 min each on 16 vCPUs (AMD EPYC), summing to 8.3 h.", "HSE06 single point (40 atoms, 12 k-points, spin-polarised): 1.8 min on 16 vCPUs (AMD EPYC).", "HSE06 DFPT permittivity and Born charges with their ground state (40 atoms, 12 k-points, spin-polarised): 32 min on 32 vCPUs (AMD EPYC).", "Together these used 175 vCPU-hours."]}}